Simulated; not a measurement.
{"formula": "Ag3InGa2Se6", "space_group": "I-4", "property": "infrared spectrum", "method": {"name": "r²SCAN+rVV10, from the harmonic vibrations at Γ and the Born charges, with the response to a field in r²SCAN", "program": "dft", "known_error": "In our tests of r²SCAN on 200 measured infrared and Raman lines of 41 crystals, half of the frequencies were within 1.6% and nine in ten within 7%, soft ones worst, but no intensity was compared with a measurement."}, "notes": ["By symmetry, the optical modes are 13A, seen in Raman spectra alone; and 16B + 20E, seen in both Raman and infrared spectra.", "Only a few kinds of bond are examined in naming a mode's motion, so it may also stretch others.", "The lines are at their harmonic, transverse frequencies. Stability away from Γ wasn't calculated. Intensities are areas, averaged over directions and for a mole of the formula as it's written. A relative one has the largest as 100, and is null where symmetry forbids the line. Brackets give the direction of the field that is absorbed. Only the main shares of the kinetic energy are given.", "The remaining notes are on the crystal's structure and ground state.", "r²SCAN+rVV10 puts Cu's and Ag's filled d levels too high, so such a compound's gap is typically 0.6 to 1.1 eV too narrow, and can close."], "caution": "Some of these results are doubtful; see the notes after them.", "structure": {"cell": {"a": 6.027, "c": 33.686}, "sites": [["Ag", "2a", 0, 0, 0], ["Ag", "2c", 0, 0.5, 0.25], ["Ag", "4e", 0, 0, 0.3364], ["Ag", "4f", 0, 0.5, 0.5798], ["In", "4e", 0, 0, 0.166], ["Ga", "2b", 0, 0, 0.5], ["Ga", "2d", 0, 0.5, 0.75], ["Ga", "4f", 0, 0.5, 0.0804], ["Se", "8g", 0.2189, 0.2512, 0.46], ["Se", "8g", 0.229, 0.2606, 0.1204], ["Se", "8g", 0.2341, 0.2666, 0.7904]], "relaxed_in": "r²SCAN+rVV10", "starting_structure": "a calculated one from the Materials Project"}, "values": {"infrared_active_lines": 36, "strongest_line_cm-1": 242, "its_intensity_km_per_mol": 501, "total_intensity_km_per_mol": 1909, "highest_polar_longitudinal_frequency_cm-1": 260, "lines": [{"frequency_cm-1": 17, "symmetry": "E (⊥ c)", "relative_intensity": 0, "raman_active": true, "kinetic_energy": "Ag 65%, Se 32%"}, {"frequency_cm-1": 19, "symmetry": "E (⊥ c)", "relative_intensity": 0, "raman_active": true, "kinetic_energy": "Ag 66%, Se 31%"}, {"frequency_cm-1": 20, "symmetry": "E (⊥ c)", "relative_intensity": 0, "raman_active": true, "kinetic_energy": "Ag 63%, Se 32%"}, {"frequency_cm-1": 35, "symmetry": "E (⊥ c)", "relative_intensity": 0, "raman_active": true, "kinetic_energy": "Ag 36%, Se 36%, In 18%"}, {"frequency_cm-1": 38, "symmetry": "E (⊥ c)", "relative_intensity": 0, "raman_active": true, "kinetic_energy": "Ag 43%, Se 35%"}, {"frequency_cm-1": 41, "symmetry": "A", "relative_intensity": null, "raman_active": true, "kinetic_energy": "Ag 67%, Se 22%"}, {"frequency_cm-1": 41, "symmetry": "B (∥ c)", "relative_intensity": 0, "raman_active": true, "kinetic_energy": "Ag 74%, Se 19%"}, {"frequency_cm-1": 46, "symmetry": "A", "relative_intensity": null, "raman_active": true, "kinetic_energy": "Ag 72%, Se 18%"}, {"frequency_cm-1": 47, "symmetry": "B (∥ c)", "relative_intensity": 0, "raman_active": true, "kinetic_energy": "Ag 72%, Se 17%"}, {"frequency_cm-1": 50, "symmetry": "B (∥ c)", "relative_intensity": 0, "raman_active": true, "kinetic_energy": "Ag 53%, Se 20%, Ga 16%"}, {"frequency_cm-1": 54, "symmetry": "B (∥ c)", "relative_intensity": 0, "raman_active": true, "kinetic_energy": "Ag 78%"}, {"frequency_cm-1": 60, "symmetry": "E (⊥ c)", "relative_intensity": 0, "raman_active": true, "kinetic_energy": "Se 31%, In 28%, Ag 22%"}, {"frequency_cm-1": 64, "symmetry": "E (⊥ c)", "relative_intensity": 0, "raman_active": true, "kinetic_energy": "Se 32%, Ga 25%, In 25%"}, {"frequency_cm-1": 69, "symmetry": "A", "relative_intensity": null, "raman_active": true, "kinetic_energy": "Se 44%, In 29%, Ga 18%"}, {"frequency_cm-1": 74, "symmetry": "B (∥ c)", "relative_intensity": 0, "raman_active": true, "kinetic_energy": "Se 51%, Ga 38%"}, {"frequency_cm-1": 76, "symmetry": "E (⊥ c)", "relative_intensity": 0, "raman_active": true, "kinetic_energy": "Ga 36%, Se 32%, Ag 27%"}, {"frequency_cm-1": 122, "symmetry": "E (⊥ c)", "relative_intensity": 12, "raman_active": true, "kinetic_energy": "Ag 47%, Se 27%"}, {"frequency_cm-1": 124, "symmetry": "A", "relative_intensity": null, "raman_active": true, "kinetic_energy": "Se 42%, Ga 25%, In 17%"}, {"frequency_cm-1": 126, "symmetry": "B (∥ c)", "relative_intensity": 1, "raman_active": true, "kinetic_energy": "Se 45%, Ga 28%, Ag 15%"}, {"frequency_cm-1": 127, "symmetry": "E (⊥ c)", "relative_intensity": 2, "raman_active": true, "kinetic_energy": "Ag 47%, Se 29%"}, {"frequency_cm-1": 135, "symmetry": "E (⊥ c)", "relative_intensity": 4, "raman_active": true, "kinetic_energy": "Ag 42%, Se 36%, Ga 21%"}, {"frequency_cm-1": 147, "symmetry": "B (∥ c)", "relative_intensity": 12, "raman_active": true, "kinetic_energy": "Se 45%, Ag 22%, Ga 22%"}, {"frequency_cm-1": 150, "symmetry": "B (∥ c)", "relative_intensity": 26, "raman_active": true, "kinetic_energy": "Se 68%, Ag 19%"}, {"frequency_cm-1": 153, "symmetry": "B (∥ c)", "relative_intensity": 0, "raman_active": true, "kinetic_energy": "Se 86%"}, {"frequency_cm-1": 153, "symmetry": "A", "relative_intensity": null, "raman_active": true, "kinetic_energy": "Se 89%"}, {"frequency_cm-1": 154, "symmetry": "A", "relative_intensity": null, "raman_active": true, "kinetic_energy": "Se 96%"}, {"frequency_cm-1": 156, "symmetry": "E (⊥ c)", "relative_intensity": 3, "raman_active": true, "kinetic_energy": "Se 70%, Ag 29%"}, {"frequency_cm-1": 156, "symmetry": "B (∥ c)", "relative_intensity": 0, "raman_active": true, "kinetic_energy": "Se 81%, Ag 18%"}, {"frequency_cm-1": 158, "symmetry": "E (⊥ c)", "relative_intensity": 5, "raman_active": true, "kinetic_energy": "Se 68%, Ag 31%"}, {"frequency_cm-1": 158, "symmetry": "A", "relative_intensity": null, "raman_active": true, "kinetic_energy": "Se 80%, Ag 19%"}, {"frequency_cm-1": 160, "symmetry": "E (⊥ c)", "relative_intensity": 13, "raman_active": true, "kinetic_energy": "Se 68%, Ag 31%"}, {"frequency_cm-1": 172, "symmetry": "A", "relative_intensity": null, "raman_active": true, "kinetic_energy": "Se 100%"}, {"frequency_cm-1": 181, "symmetry": "B (∥ c)", "relative_intensity": 0, "raman_active": true, "kinetic_energy": "Se 99%"}, {"frequency_cm-1": 182, "symmetry": "A", "relative_intensity": null, "raman_active": true, "kinetic_energy": "Se 97%"}, {"frequency_cm-1": 194, "symmetry": "B (∥ c)", "relative_intensity": 0, "raman_active": true, "kinetic_energy": "Se 96%"}, {"frequency_cm-1": 194, "symmetry": "A", "relative_intensity": null, "raman_active": true, "kinetic_energy": "Se 96%"}, {"frequency_cm-1": 202, "symmetry": "A", "relative_intensity": null, "raman_active": true, "kinetic_energy": "Se 100%"}, {"frequency_cm-1": 210, "symmetry": "E (⊥ c)", "relative_intensity": 71, "raman_active": true, "kinetic_energy": "Se 59%, In 37%"}, {"frequency_cm-1": 212, "symmetry": "E (⊥ c)", "relative_intensity": 0, "raman_active": true, "kinetic_energy": "Se 60%, In 38%"}, {"frequency_cm-1": 218, "symmetry": "B (∥ c)", "relative_intensity": 18, "raman_active": true, "kinetic_energy": "Se 66%, In 29%"}, {"frequency_cm-1": 225, "symmetry": "A", "relative_intensity": null, "raman_active": true, "kinetic_energy": "Se 66%, In 31%"}, {"frequency_cm-1": 238, "symmetry": "B (∥ c)", "relative_intensity": 55, "raman_active": true, "kinetic_energy": "Ga 50%, Se 50%", "motion": "stretches Ga–Se"}, {"frequency_cm-1": 240, "symmetry": "E (⊥ c)", "relative_intensity": 19, "raman_active": true, "kinetic_energy": "Se 56%, Ga 44%", "motion": "stretches Ga–Se"}, {"frequency_cm-1": 242, "symmetry": "E (⊥ c)", "relative_intensity": 100, "raman_active": true, "kinetic_energy": "Ga 55%, Se 44%", "motion": "stretches Ga–Se"}, {"frequency_cm-1": 242, "symmetry": "B (∥ c)", "relative_intensity": 14, "raman_active": true, "kinetic_energy": "Ga 50%, Se 49%", "motion": "stretches Ga–Se"}, {"frequency_cm-1": 244, "symmetry": "E (⊥ c)", "relative_intensity": 18, "raman_active": true, "kinetic_energy": "Ga 58%, Se 41%", "motion": "stretches Ga–Se"}, {"frequency_cm-1": 250, "symmetry": "E (⊥ c)", "relative_intensity": 0, "raman_active": true, "kinetic_energy": "Ga 62%, Se 37%", "motion": "stretches Ga–Se"}, {"frequency_cm-1": 253, "symmetry": "A", "relative_intensity": null, "raman_active": true, "kinetic_energy": "Se 51%, Ga 47%", "motion": "stretches Ga–Se"}, {"frequency_cm-1": 255, "symmetry": "B (∥ c)", "relative_intensity": 2, "raman_active": true, "kinetic_energy": "Se 51%, Ga 48%", "motion": "stretches Ga–Se"}]}, "ground_state": {"method": "r²SCAN+rVV10", "program": "dft", "energy_above_hull_meV_per_atom": 1, "magnetic_order": "none"}, "notes_on_the_results": {"notes": ["The Born charges, as means over directions and each element's atoms, are 1.20 for Ag, 2.89 for In, 2.70 for Ga and −1.98 for Se. A line's dipole needn't follow from the mean Born charges, since their principal values run from −2.86 to −1.32 for Se.", "The lowest vibration at Γ, at 17 cm⁻¹, is too near zero to tell whether the crystal would distort."]}, "run_times": {"this_property": ["r²SCAN+rVV10 finite-difference Γ-point phonons with their ground state (24 atoms, 72 k-points): 21 min on 16 vCPUs (AMD EPYC).", "r²SCAN DFPT permittivity and Born charges with their ground state (24 atoms, 72 k-points, further k-points of its own for the field's response): 13 s on one H100 GPU.", "Together these used 5.6 vCPU-hours and 13 s of an H100."]}}